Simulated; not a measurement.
{"formula": "LiBeN2H5F4", "space_group": "Pna2_1", "property": "point defect", "of": {"defect": "Li vacancy"}, "method": {"name": "r²SCAN supercell at one k-point, searched from several starting structures in PBEsol, corrected for its size, and set against HSE06's band edges", "program": "VASP 6.6.1, with our DFT code for the band edges and the permittivity, and pydefect 0.10.1 for the correction"}, "notes": ["Charges from +3 to −1 were calculated, in a supercell of 104 atoms whose images lie 10.1 Å apart. There, at one mean-value k-point, away from Γ, VASP relaxed eleven defect structures with PBEsol, and then, with r²SCAN, the best at each charge that the defect held. A relaxation stops, often at its first step in the second functional, once it is predicted to gain under 4 meV more in the first or 8 meV in the second, and that gain is counted. One that runs out of steps may have up to 50 meV left. The size correction (after Kumagai and Oba) uses a static permittivity of 4.6 to 6.0 by axis.", "The remaining notes are on the crystal's structure and ground state.", "The gap in r²SCAN is typically 20 to 30% too narrow, by our tests."], "caution": "Some of these results are doubtful; see the notes after them.", "structure": {"cell": {"a": 9.789, "b": 8.807, "c": 5.046}, "sites": [["Li", "4a", 0.1817, 0.0635, 0], ["Be", "4a", 0.158, 0.8712, 0.4995], ["N", "4a", 0.0222, 0.5868, 0.9861], ["N", "4a", 0.0562, 0.275, 0.4916], ["H", "4a", 0.0099, 0.5397, 0.8009], ["H", "4a", 0.0265, 0.1986, 0.349], ["H", "4a", 0.0463, 0.2265, 0.6766], ["H", "4a", 0.122, 0.6174, 0.0039], ["H", "4a", 0.1575, 0.3009, 0.4593], ["F", "4a", -0.0025, 0.8587, 0.4821], ["F", "4a", 0.195, 0.8868, 0.8003], ["F", "4a", 0.2029, 0.015, 0.3496], ["F", "4a", 0.2215, 0.7274, 0.3803]], "relaxed_in": "r²SCAN", "starting_structure": "a measured one from the Crystallography Open Database"}, "values": {"stable_charges": null, "transition_levels": null, "formation_energy_with_fermi_level_at_valence_band_top_eV": null, "formation_energy_with_fermi_level_in_mid_gap_eV": null}, "ground_state": {"method": "r²SCAN", "program": "our DFT code", "energy_above_hull_meV_per_atom": 107, "magnetic_order": "none"}, "notes_on_the_results": {"notes": ["The band edges are HSE06's, by our DFT code, 7.5 eV apart. Aligned by the mean electrostatic potential, HSE06's valence-band top lies 0.81 eV below r²SCAN's, and its conduction-band bottom 0.42 eV above r²SCAN's, whose gap is 6.30 eV with the supercell's settings. Unless it is said below, a deep level stays put while those edges move, so its depth changes by that edge's shift.", "The defect's levels aren't settled, since at a charge of +3 and +1 the whole cell rearranged.", "The study goes on without counting those runs of the defect, so none of the numbers below is settled. That leaves no calculated state at a charge of +3 and +1, though one there may be stable. It may lie far lower, so any formation energy below may be far too high, and any charge beyond those that were calculated is a guess. As the Fermi level rises through the gap, the defect's charge goes from 0 to −1. (0/−1) lies 2.76 eV above the valence-band top and 4.77 eV below the conduction-band bottom: its hole traps itself on a single N (one with 2 H and 1 N neighbours). That comes from the closed shell's own orbital, counted from the band edge, which avoids the self-interaction that spreads such a carrier. This level moves with that edge, so HSE06's shift is no part of its depth.", "At a charge of −1, its 4 nearest F (at first 1.83 to 1.89 Å away) move by 0.1 to 0.4 Å outwards. At a charge of 0 the defect has the trapped hole. 81% of its orbital is on one N. The N's 2 bonds to H, of 1.03 Å, lengthen by between 0.01 and 0.79 Å, and its bond to N, of 1.44 Å, shortens by 0.03 Å. The N moves 0.30 Å relative to those neighbours. A bond forms between one H and one N, which close from 1.95 to 1.05 Å. A bond breaks between one H and one N, which part from 1.03 to 1.83 Å.", "Formation energy, not settled: 0.67 eV with the Fermi level in mid-gap (1.67 eV at the valence-band top and −3.10 eV at the conduction-band bottom), with a chemical potential, counted from the element at 0 K, of −2.72 eV for Li, in equilibrium with solid LiF from the Materials Project, solid Be(NH₃)₂F₂ from the Materials Project, solid (NH₄)₂BeF₄ from the Materials Project and solid NH₄Li₂Be₂F₇ from the Materials Project. By these energies the crystal can't form from F₂, H₂ and N₂ at 1000 K and 1 bar (−1.09 eV for F, −0.71 eV for H and −1.03 eV for N), so, of the growths that its competing phases allow, the one that needs the least of those gases is taken, whether or not it is the best. Where the energy is below zero, the defect would form until it had moved the Fermi level. These energies put the crystal 107 meV per atom above its competing phases of other formulas, so it is taken as level with them, which narrows the chemical potentials' range or fixes them.", "At a charge of 0 the defect can capture an electron from the conduction-band bottom, which frees 4.77 eV. Its luminescence isn't settled, since its levels aren't, so these numbers are only for information. The atoms then move, by 3.7 amu^½ Å in mass-weighted distance, and give 2.89 eV to phonons, so the emission peaks at 1.88 eV. Of that relaxation, 0.57 eV is the correction for the cell's size, mostly for the ions' polarisation beyond it. The motion and its forces are only those within the cell. By the forces that set off that motion, the phonons' mean energy is 95 meV, and so the Huang–Rhys factor is 31. That makes the band 1.23 eV wide at half its height in the cold, and 1.26 eV at 300 K. The two states' parabolas cross 0.31 eV up, which is the classical barrier to capture without light. Any error in HSE06's gap passes into these energies.", "At a charge of +3 and +1 at least one starting structure didn't settle, or rearranged the whole cell, and is left out.", "These further numbers aren't settled. States at a charge of +3 and +1 aren't counted, since the whole cell rearranged. If they are counted, then by r²SCAN's own states, at +3, +1 and −1, without the trapped one, (+3/+1) lies 0.32 eV above the valence-band top, and (+1/−1) lies 2.05 eV above the valence-band top."], "on_the_method": {"known_error": "This sort of defect wasn't checked systematically, but donors' levels deeper than 0.1 eV were 0.4 eV from measured ones on average, and anion vacancies' 0.6 eV; formation energies were 0.5 eV off for Schottky and Frenkel pairs, nearly all in halides, and a like calculation of neutral oxygen vacancies was 0.8 eV off."}}, "run_times": {"this_property": ["Our DFT code, r²SCAN single point (52 atoms, 24 k-points): 36 s on 4 vCPUs (Intel Xeon).", "Our DFT code, r²SCAN single point (52 atoms, 90 k-points): 9 s on 16 vCPUs (AMD EPYC).", "Our DFT code, HSE06 single point with band energies (52 atoms, 18 k-points, bands at 1 k-point): 1.9 min on 16 vCPUs (AMD EPYC).", "Our DFT code, r²SCAN single point with band energies (52 atoms, 54 k-points, bands at 4 k-points): 16 s on 16 vCPUs (AMD EPYC).", "Our DFT code, r²SCAN DFPT Γ-point phonons, permittivity and Born charges with their ground state (52 atoms, 24 k-points, further k-points of its own for the field's response): 70 s on 16 vCPUs (AMD EPYC).", "pydefect, finite-size charge corrections, 29 runs: 2 to 4 s each on 4 vCPUs (AMD EPYC), summing to 64 s.", "Its runs, timed or not, include those on the perfect crystal, and any on an element, but not those behind its hull of competing phases."]}}